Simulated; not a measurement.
{"step": "N(CH3)2* + CH3OH* → HN(CH3)2* + CH3O*", "face": "Mo(111)", "about": "Part of a network of reactions for the thermal atomic layer deposition of Mo on itself. The slab was cut from the crystal at rev-vdW-DF2's lattice (a = 3.149 Å), and is 9.7 Å thick, with its lowest 50% of atoms held. In rev-vdW-DF2 its surface energy is 8% above that of the lowest face that was tried, (110). In rev-vdW-DF2's tests of this slab with Cl, CO and an adatom, a finer k-mesh than the energies' moved an energy of adsorption by up to 0.03 eV (1.5%), a wider cell (where the site was the same) by 0.010 eV (0.6%), and more held layers by 0.06 eV (3.7%), where the percentages are of those energies' mean size.", "method": "Plane-wave PAW DFT in our DFT code. rev-vdW-DF2 made the structures and vibrations, from starts that learned potentials proposed, and r²SCAN+rVV10, optB88-vdW and RPBE are single points on those structures. optB88-vdW is close kin to rev-vdW-DF2, so their agreement shows little, and RPBE has no dispersion, so it binds large fragments too weakly. A star marks what is adsorbed. Each fragment is alone in its cell on a clean face, where a film that grows is crowded and rough. Energies are electronic, with no zero-point energy unless they say so. The slab is Mo84, with its lowest 42 atoms held, in a cell of 1.20 nm² by 27.5 Å, with a dipole correction. Its k-mesh is 2×2 shifted for structures and 3×3 shifted for energies, which are extrapolated from a Gaussian smearing of 0.2 eV. Each energy had a search for lower electronic states. rev-vdW-DF2's also tested for a magnet, and the other methods have spin only where it found one. Wavenumbers are with the slab held still, so by the reduced mass the stretch of a bond to one of its atoms is too low, by up to about half where that atom is much the lighter. Reactants and products are each at their lowest found, and apart, from runs that aren't among those timed here. Atoms count as bonded within 1.22 times the sum of their covalent radii plus 0.1 Å, and hollows of different stacking aren't told apart.", "search": "The learned potential PET-MAD began 18 scans and 40 guesses with the bonds half made, and refined the lowest, which it also tried at 24 other places. Another learned potential climbed from 32 copies of the lowest tops. DFT tried 3 of the lowest paths, and a lower one may exist. Moves between sites and conformers are taken to be faster than the step. One calculator jumped between all these structures, which is the likely cause of any warning on its trajectory's energy.", "known_errors": ["Against 15 barriers of small molecules on Ru, Rh, Ir and NiAl, derived from measurements (three are those of functionals that match molecular beams, one of them RPBE), the mean absolute error was 0.41 eV (46% of the mean size) in rev-vdW-DF2, 0.50 (55%) in r²SCAN+rVV10, 0.35 (39%) in optB88-vdW and 0.16 (18%) in RPBE. On average rev-vdW-DF2 put the 7 from the gas 0.56 eV (77%) too low, the 5 splittings on the surface 0.29 eV (31%) too low and the 3 recombinations 0.28 eV (22%) too high. In rev-vdW-DF2, 29 differences between them of over 0.2 eV (0.87 on average) were 58% off, and 86% had the right sign. So rev-vdW-DF2 missed our pass mark (0.2 eV and 25%, with differences under 50% off and 85% right in sign). RPBE met it. Trends between faces are barely tested. No measured case had a halogen, a precursor or a large ligand, or was on Mo or a silicide.", "A random 162 steps were searched again on PET-MAD alone, about three times as hard and from another seed. In rev-vdW-DF2 its top was over 0.1 eV lower (about 14% of a typical barrier) in 24, and that much higher in 11. Only 10 of the lower ones were converged saddles that lead to the products, and those were at most 0.5 eV lower.", "As a test of the program alone, VASP made r²SCAN+rVV10 single points on the same structures for 1099 steps of smaller fragments without spin. Its barriers differed from our DFT code's by a mean 0.004 eV (0.6% of their mean size), and by at most 0.03."], "outcome": "The top is a saddle that was converged on DFT's forces, with a negative curvature along its mode. DFT relaxations from its two sides gave the structures before and after it. Those could stop at 0.05 eV/Å, so either may be a shelf and no true minimum.", "top_above_the_reactants_eV": {"rev-vdW-DF2": 0.28, "r²SCAN+rVV10": 0.4, "optB88-vdW": 0.2, "RPBE": 0.08, "range": "0.32 eV, 133% of their mean size (0.20 eV without RPBE)"}, "reaction_energy_eV": {"rev-vdW-DF2": -0.5, "r²SCAN+rVV10": -0.49, "optB88-vdW": -0.57, "RPBE": -0.67, "range": "0.18 eV, 32% of their mean size (0.08 eV without RPBE)", "signs": "agree"}, "rates": {"about": "By transition-state theory, at kT/h over the highest in free energy of the top and the two sides, with no tunnelling, diffusion or count of equivalent paths. Where two fragments meet, a constant is per site, and is to be multiplied by both coverages. The adsorbate's atoms vibrate harmonically on a rigid slab, with imaginary modes and those under 50 cm⁻¹ raised to that, which understates the entropy of what is loosely bound.", "°C": [200, 300, 400], "forward": {"rev-vdW-DF2_zero_point_change_to_the_top_eV": 0.0, "rev-vdW-DF2_prefactor_over_the_top_at_300_°C_per_s": "2.9e+12", "log10_rate_constant_per_s": {"rev-vdW-DF2": [9.5, 10.0, 10.4], "r²SCAN+rVV10": [8.2, 9.0, 9.5], "optB88-vdW": [10.3, 10.7, 11.0], "RPBE": [11.6, 11.8, 11.9], "range": [3.4, 2.8, 2.4], "range_without_RPBE": [2.1, 1.7, 1.5]}}, "backward": {"rev-vdW-DF2_zero_point_change_to_the_top_eV": -0.08, "rev-vdW-DF2_prefactor_over_the_top_at_300_°C_per_s": "1.8e+12", "log10_rate_constant_per_s": {"rev-vdW-DF2": [4.8, 6.1, 7.0], "r²SCAN+rVV10": [3.6, 5.1, 6.2], "optB88-vdW": [4.9, 6.2, 7.1], "RPBE": [5.0, 6.3, 7.2], "range": [1.4, 1.2, 1.0], "range_without_RPBE": [1.3, 1.1, 0.9]}}}, "in_rev-vdW-DF2": {"apart": {"N(CH3)2*": "N to 2 Mo", "CH3OH*": "O to 1 Mo", "HN(CH3)2*": "N to 1 Mo", "CH3O*": "O to 2 Mo"}, "along_the_path": {"before": {"eV_against_the_top_on_the_structures_mesh": 0.0, "parting_O14–H15_Å": 1.0, "forming_N5–H15_Å": 2.09, "bonded": "N to 1 Mo; O to 1 Mo"}, "top": {"eV_against_the_top_on_the_structures_mesh": 0.0, "parting_O14–H15_Å": 1.05, "forming_N5–H15_Å": 1.69, "bonded": "N to 1 Mo; O to 1 Mo"}, "after": {"eV_against_the_top_on_the_structures_mesh": -0.75, "parting_O14–H15_Å": 2.39, "forming_N5–H15_Å": 1.03, "bonded": "N to 1 Mo; O to 1 Mo"}}, "at_the_top": {"bonds_to_the_slab_Å": {"N5–Mo(s)": [2.07], "O14–Mo(s)": [2.2]}, "own_bonds_Å": {"C1–N5": 1.47, "N5–C6": 1.47, "C10–O14": 1.44}, "bader_charge_e": -0.57, "bader_charges_e": {"C1": 0.32, "N5": -1.11, "C6": 0.31, "C10": 0.46, "O14": -1.14}, "work_function_eV": {"clean": 4.27, "with_it": 3.63}, "d_band_centre_of_the_bonded_atoms_when_clean_eV": -0.09, "largest_move_of_a_slab_atom_Å": 0.17, "wavenumbers_cm-1": "56i 38 43 93 99 133 140 156 163 175 231 241 275 354 473 898 973 1010 1023 1071 1098 1113 1127 1128 1203 1379 1395 1412 1415 1424 1426 1432 1436 1448 1463 2261 2854 2862 2907 2913 2922 2975 2977 2994 3019", "structure_Å": "C1 0.00 0.00 3.02; H2 -0.57 0.75 2.46; H3 -0.60 -0.32 3.90; H4 0.92 0.48 3.41; N5 0.31 -1.14 2.16; C6 1.02 -2.18 2.92; H7 0.43 -2.51 3.79; H8 1.99 -1.81 3.30; H9 1.22 -3.05 2.28; C10 -2.45 -3.00 3.08; H11 -2.36 -2.42 4.01; H12 -3.47 -3.40 3.00; H13 -1.74 -3.83 3.07; O14 -2.23 -2.13 1.95; H15 -1.25 -1.75 1.95; Mo(s) 0.77 -0.94 0.15; Mo(s) -3.35 -2.38 0.07"}}, "run_times": ["a search for a fragment's poses with the learned potential PET-MAD (93 atoms): 336 s on 16 vCPUs (Intel Xeon).", "a search for a step's saddles with the learned potential PET-MAD (99 atoms): 2,349 s on 16 vCPUs (Intel Xeon).", "rev-vdW-DF2 search for a saddle and its ends in our DFT code, with the learned potential PET-MAD choosing the steps, 2 runs (99 atoms): 675 to 795 s each on 16 vCPUs (AMD EPYC).", "rev-vdW-DF2 relaxation of a slab in our DFT code (84 atoms): 71 s on 16 vCPUs (Intel Xeon).", "rev-vdW-DF2 single point on a slab in our DFT code, with a search for lower electronic states, 3 runs (84 to 99 atoms): 73 to 653 s each on 16 vCPUs (AMD EPYC, Intel Xeon).", "r²SCAN+rVV10 single point on a slab in our DFT code, with a search for lower electronic states, 2 runs (84 to 99 atoms): 220 to 258 s each on 16 vCPUs (AMD EPYC).", "optB88-vdW single point on a slab in our DFT code, with a search for lower electronic states, 2 runs (84 to 99 atoms): 70 to 288 s each on 16 vCPUs (AMD EPYC, Intel Xeon).", "RPBE single point on a slab in our DFT code, with a search for lower electronic states, 2 runs (84 to 99 atoms): 80 to 100 s each on 16 vCPUs (AMD EPYC).", "searches for saddles and their ends with a learned potential, and not DFT (99 atoms): 47 s on one shared H100.", "rev-vdW-DF2 force constants of an adsorbate by finite differences in our DFT code, 3 runs (99 atoms): 979 to 2,302 s each on 16 vCPUs (Intel Xeon)."]}